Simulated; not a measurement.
{"formula": "Sr2Cu4AuSb3", "space_group": "P-4m2", "property": "band gap", "method": {"name": "HSE06, without phonons or spin–orbit coupling, but for the values that name the coupling", "program": "dft", "known_error": "In our tests HSE06 closed several narrow gaps, of up to 0.3 eV, and an optical one of 0.75 eV. A zero can also be false where the real crystal has a lower symmetry."}, "structure": {"cell": {"a": 4.508, "c": 10.603}, "sites": [["Sr", "2g", 0, 0.5, 0.2487], ["Cu", "1a", 0, 0, 0], ["Cu", "1b", 0.5, 0.5, 0], ["Cu", "2g", 0, 0.5, 0.6255], ["Au", "1c", 0.5, 0.5, 0.5], ["Sb", "1d", 0, 0, 0.5], ["Sb", "2g", 0, 0.5, 0.867]], "relaxed_in": "r²SCAN", "starting_structure": "a calculated one from the Alexandria database"}, "values": {"band_gap_eV": 0.0, "band_gap_with_spin_orbit_eV": 0.0}, "ground_state": {"method": "r²SCAN", "program": "dft", "energy_above_hull_meV_per_atom": 49, "band_gap_eV": 0.0, "band_gap_with_spin_orbit_eV": 0.0, "magnetic_order": "none"}, "notes_on_the_results": {"notes": ["When HSE06 is made self-consistent with spin–orbit coupling, there is still no gap."]}, "run_times": {"this_property": ["HSE06 single point with band energies (10 atoms, 72 k-points, bands at 6 k-points): 41 s on 16 vCPUs (AMD EPYC).", "r²SCAN+SOC single point with band energies (10 atoms, 128 k-points, with a search for the band edges over many further k-points): 23 s on 16 vCPUs (AMD EPYC).", "HSE06+SOC single point with band energies (10 atoms, 72 k-points, bands at 1 k-point): 2.1 min on 32 vCPUs (AMD EPYC).", "Together these used 84 vCPU-minutes."]}}